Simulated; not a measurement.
{"formula": "NaAg2AcF8", "space_group": "I422", "property": "Bader charges", "method": {"name": "r²SCAN, with Bader's analysis of the density", "program": "our DFT code", "known_error": "In our tests on over 100 crystals, our DFT code's and VASP's mean charges of an element differed by 0.01 e in the median, and by about 0.3 e at most, in perchlorates, where our DFT code's match a calculation with all the electrons."}, "notes": ["A Bader charge is not an oxidation state: in a salt it's usually smaller, and in an alloy it also counts how the atoms share the space.", "Our own script averages the atoms' charges, and gives any maximum of the density on a bond between two like atoms of a non-metal or metalloid to those atoms.", "The values leave out spin–orbit coupling.", "The remaining notes are on the crystal's structure and ground state.", "r²SCAN can choose the wrong magnetic order, or give one to a crystal that really has none."], "caution": "The crystal's structure or ground state is in some doubt; see the notes after the results.", "structure": {"cell": {"a": 5.693, "c": 11.228}, "sites": [["Na", "2a", 0, 0, 0], ["Ag", "4d", 0, 0.5, 0.25], ["Ac", "2b", 0, 0, 0.5], ["F", "16k", 0.192, 0.3136, 0.6218]], "relaxed_in": "r²SCAN", "starting_structure": "a calculated one, made by putting other elements into a structure from the Materials Project or the Crystallography Open Database and relaxing it with the learned potential PET-OMat"}, "values": {"mean_charges_e": {"Na": 0.92, "Ag": 1.26, "Ac": 2.5, "F": -0.74}, "mean_basin_volumes_Å3": {"Na": 8.6, "Ag": 16.2, "Ac": 20.8, "F": 14.8}}, "ground_state": {"method": "r²SCAN", "program": "our DFT code", "energy_above_hull_meV_per_atom": 27, "magnetic_order": "antiferromagnetic"}, "notes_on_the_results": {"notes": ["The remaining notes are on the crystal's structure and ground state.", "Without a U, the gap in r²SCAN of a compound with moments on an open d shell can be several times too narrow."]}, "run_times": {"this_property": ["Our DFT code, r²SCAN single point with Bader charges (24 atoms, 100 k-points, spin-polarised): 28 s on 16 vCPUs (Intel Xeon)."]}}